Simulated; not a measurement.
{"formula": "MnNpO4", "space_group": "Cmmm", "property": "Bader charges", "method": {"name": "r²SCAN+U (U = 1.7 eV on Mn and 1 eV on Np), with Bader's analysis of the density", "program": "our DFT code", "known_error": "In our tests on over 100 crystals, our DFT code's and VASP's mean charges of an element differed by 0.01 e in the median, and by about 0.3 e at most, in perchlorates, where our DFT code's match a calculation with all the electrons."}, "notes": ["A Bader charge is not an oxidation state: in a salt it's usually smaller, and in an alloy it also counts how the atoms share the space.", "Our own script averages the atoms' charges, and gives any maximum of the density on a bond between two like atoms of a non-metal or metalloid to those atoms.", "Electrons between the atoms, as in an electride, count as an atom's unless the density has a maximum there.", "The values leave out spin–orbit coupling.", "The remaining notes are on the crystal's structure and ground state.", "The ground state's moments on neptunium are the spins alone, without the orbital moments that spin–orbit coupling brings. The real moments on neptunium, and their order, may be quite different, or they may vanish.", "r²SCAN+U can choose the wrong magnetic order, or give one to a crystal that really has none."], "caution": "The crystal's structure or ground state is in some doubt; see the notes after the results.", "values": {"mean_charges_e": {"Mn": 1.75, "Np": 2.78, "O": -1.13}, "mean_basin_volumes_Å3": {"Mn": 9.1, "Np": 14.6, "O": 13.0}}, "structure": {"cell": {"a": 6.604, "b": 6.558, "c": 3.488}, "sites": [["Mn", "2a", 0, 0, 0], ["Np", "2c", 0.5, 0, 0.5], ["O", "4h", 0.2015, 0, 0.5], ["O", "4i", 0, 0.2995, 0]], "relaxed_in": "r²SCAN+U (U = 1.7 eV on Mn and 1 eV on Np)", "starting_structure": "a calculated one, made by putting other elements into a structure from the Materials Project or the Crystallography Open Database and relaxing it with the learned potential PET-OMat"}, "ground_state": {"method": "r²SCAN+U", "program": "our DFT code", "energy_above_hull_meV_per_atom": 79, "magnetic_order": "ferromagnetic", "kind_of_order_is_decided_in_this_method": false}, "notes_on_the_results": {"notes": ["The remaining notes are on the crystal's structure and ground state.", "The crystal comes out as a metal with its U, which suits insulators: a U favours moments, and an order of charges or orbitals that would open a gap can be missed."]}, "run_times": {"this_property": ["Our DFT code, r²SCAN+U single point with Bader charges (6 atoms, 1,152 k-points, spin-polarised): 2.7 min on 4 vCPUs (Intel Xeon)."]}}